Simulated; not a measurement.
{"series": "Scattering at the faces of Rh (fcc), with a thin quenched layer of SiO2", "what_changes": "the face", "about": "These values are gathered from the members' own records, and the series may have further members that aren't given here. A pair of members is compared in the methods that have both. The methods disagree on it if two put it in opposite orders, each by more than any stated margin, and it's otherwise too close to tell if one is within that margin. Signs are counted likewise. A percentage is null where the mean size is within the margin. Agreement between methods doesn't show that they're right.", "quantities": [{"quantity": "drift_lost", "methods_and_checks": ["Plane-wave PAW DFT in the DFT code gave the probabilities with which the face reflects each Bloch state at the Fermi level of a half-infinite crystal into each other one. Boltzmann's equation then gave what that costs a current along the face, with the crystal's own band velocities and one mean free path for all states. Nothing is fitted. Structures were relaxed in r²SCAN (with rVV10 under a sheet), in cells about 1 nm wide, but for steps and ordered layers. A learned potential first relaxed any defects and roughness, and annealed or melted any cover that was laid at random, which may have ordered. All methods share those structures. Faces and their endings were chosen by their geometry, and not by their energies. drift_lost is 0 for a face that keeps every electron's velocity along it, and 1 for a diffuse one, and it passes 1 where electrons are turned back. One minus it is the specularity that gives a thick film the same resistivity under Fuchs' boundary condition on this crystal's own Fermi surface. That isn't the one that the free-electron formula would fit, nor the share that keeps its wavevector. The added resistivity times the thickness is for one such face on a film that is much thicker than the mean free path, and doesn't depend on that path. Both are means over the current's directions in the face, unless one is named. A point defect's cross-section is the rise in drift_lost over the flat bare face's, times the area for each defect. The atoms are frozen. Left out are roughness on scales beyond the cell, any conduction by surface states or by a covering layer itself, collisions while an electron lingers at the face, and a thin film's own quantised bands. This method missed its lab check. The main method differed from 14 measured rises in resistivity of thin single-crystal films, of 6 elemental metals, by a factor of 1.8 on average (all too low), with a guessed roughness or cover and the other face diffuse. In the one magnet it was over fourfold too low. It differed from 12 measured effects of covering or roughening a face by a factor of 2.0 on average, and on differences between one metal's covers did hardly better than predicting none. Nearly all of those measurements are from one laboratory. No compound has a firm check. Earlier calculations of scattering at faces missed too. For adsorbates in eight small cells, a cutoff of 570 eV, a thicker slab and a denser self-consistent mesh each moved drift_lost by at most 1.5%, four times the summed k-points by at most 3% (but one bare face's by 7%), and a deeper and finer relaxation by at most 6%. Cells 1.5 times as wide moved it by at most 3% for four rough faces and by +13% for an oxidised one, and raised four lone adsorbates' cross-sections by 0 to 23%. A smearing of 0.2 eV can itself change a face's reflections. Quantum wave packets, in tight-binding models fitted to DFT, were run on wide unrelaxed films 4 to 10 nm thick, with a lifetime of 15 fs. Their rise over the bulk's resistivity was the following multiple of this model's for the same finite film: 1.07 to 1.4 for rough Cu(111) and Cu(100), 1.4 to 1.6 for rough Rh(111), 1.6 to 2.4 for rough Mo(100), 0.8 to 0.9 for flat Cu(111), 1.2 to 1.3 for flat Rh(111), and 1.6 to 1.9 for flat Mo(100). On flat Cu(100) they gave a rise of 2 to 4%, where this model gives under 0.5%."], "members": [{"member": "Rh(111)", "r²SCAN": 0.895, "PBEsol": 0.883, "LAK": 0.922}, {"member": "Rh(100)", "r²SCAN": 0.844, "PBEsol": 0.828, "LAK": 0.864}, {"member": "Rh(110)"}]}, {"quantity": "one face's added resistivity times the film's thickness, in µΩ cm nm", "methods_and_checks": ["Plane-wave PAW DFT in the DFT code gave the probabilities with which the face reflects each Bloch state at the Fermi level of a half-infinite crystal into each other one. Boltzmann's equation then gave what that costs a current along the face, with the crystal's own band velocities and one mean free path for all states. Nothing is fitted. Structures were relaxed in r²SCAN (with rVV10 under a sheet), in cells about 1 nm wide, but for steps and ordered layers. A learned potential first relaxed any defects and roughness, and annealed or melted any cover that was laid at random, which may have ordered. All methods share those structures. Faces and their endings were chosen by their geometry, and not by their energies. drift_lost is 0 for a face that keeps every electron's velocity along it, and 1 for a diffuse one, and it passes 1 where electrons are turned back. One minus it is the specularity that gives a thick film the same resistivity under Fuchs' boundary condition on this crystal's own Fermi surface. That isn't the one that the free-electron formula would fit, nor the share that keeps its wavevector. The added resistivity times the thickness is for one such face on a film that is much thicker than the mean free path, and doesn't depend on that path. Both are means over the current's directions in the face, unless one is named. A point defect's cross-section is the rise in drift_lost over the flat bare face's, times the area for each defect. The atoms are frozen. Left out are roughness on scales beyond the cell, any conduction by surface states or by a covering layer itself, collisions while an electron lingers at the face, and a thin film's own quantised bands. This method missed its lab check. The main method differed from 14 measured rises in resistivity of thin single-crystal films, of 6 elemental metals, by a factor of 1.8 on average (all too low), with a guessed roughness or cover and the other face diffuse. In the one magnet it was over fourfold too low. It differed from 12 measured effects of covering or roughening a face by a factor of 2.0 on average, and on differences between one metal's covers did hardly better than predicting none. Nearly all of those measurements are from one laboratory. No compound has a firm check. Earlier calculations of scattering at faces missed too. For adsorbates in eight small cells, a cutoff of 570 eV, a thicker slab and a denser self-consistent mesh each moved drift_lost by at most 1.5%, four times the summed k-points by at most 3% (but one bare face's by 7%), and a deeper and finer relaxation by at most 6%. Cells 1.5 times as wide moved it by at most 3% for four rough faces and by +13% for an oxidised one, and raised four lone adsorbates' cross-sections by 0 to 23%. A smearing of 0.2 eV can itself change a face's reflections. Quantum wave packets, in tight-binding models fitted to DFT, were run on wide unrelaxed films 4 to 10 nm thick, with a lifetime of 15 fs. Their rise over the bulk's resistivity was the following multiple of this model's for the same finite film: 1.07 to 1.4 for rough Cu(111) and Cu(100), 1.4 to 1.6 for rough Rh(111), 1.6 to 2.4 for rough Mo(100), 0.8 to 0.9 for flat Cu(111), 1.2 to 1.3 for flat Rh(111), and 1.6 to 1.9 for flat Mo(100). On flat Cu(100) they gave a rise of 2 to 4%, where this model gives under 0.5%."], "members": [{"member": "Rh(111)", "r²SCAN": 4.64, "PBEsol": 4.61, "LAK": 4.77}, {"member": "Rh(100)", "r²SCAN": 5.62, "PBEsol": 5.55, "LAK": 5.7}, {"member": "Rh(110)"}]}]}